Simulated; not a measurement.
{"formula": "KS6Br", "space_group": "P-1", "property": "refractive index and optical absorption", "method": {"name": "r²SCAN+rVV10 by independent particles, moved to HSE06's gap, without excitons, local fields, phonons or spin–orbit coupling", "program": "dft", "known_error": "In our tests on 54 crystals with direct gaps over 1.2 eV, it missed the refractive index measured below the gap by 3% on average, while Abbe numbers were about a quarter too high, and absorption near the edge was often only half the measured."}, "notes": ["Local fields would lower the index and the absorption most for light polarised perpendicular to its layers. In our tests on four layered semiconductors, that index less the one within the layers was 0.2 to 0.6 too high, so a large birefringence may be half the real one, and a small one many times too small or of the wrong sign.", "The onsets share the error of HSE06's gap. In our tests on 150 semiconductors to which it gave 1 to 4 eV, HSE06 missed the measured gap by 0.3 eV on average, and was up to about 1 eV too narrow in ionic ones.", "Coordinates of k are in the reciprocal axes of the conventional cell.", "The remaining notes are on the crystal's structure and ground state.", "The gap in r²SCAN+rVV10 is typically 20 to 30% too narrow, by our tests."], "caution": "The crystal's structure or ground state is in some doubt; see the notes after the results.", "structure": {"cell": {"a": 4.404, "b": 4.49, "c": 11.88, "alpha": 96, "beta": 102.27, "gamma": 91.1}, "sites": [["K", "1a", 0, 0, 0], ["S", "2i", -0.0291, 0.7357, 0.3765], ["S", "2i", 0.2263, 0.6806, 0.2476], ["S", "2i", 0.3979, 1.0164, 0.6909], ["Br", "1e", 0.5, 0.5, 0]], "relaxed_in": "r²SCAN+rVV10", "starting_structure": "a calculated one from the Alexandria database"}, "values": {"refractive_index_at_long_wavelengths": 2.07, "electronic_permittivity": 4.3, "refractive_index_at_589_nm": 2.18, "refractive_index_at_589_nm_by_polarisation": {"at 23° from b": 1.92, "at 33° from c": 2.02, "at 3° from a": 2.54}, "birefringence_at_long_wavelengths": 0.51, "birefringence_at_589_nm": 0.611, "abbe_number": 13, "onset_of_direct_absorption_at_1_per_μm_eV": 3.45, "onset_above_band_gap_eV": 0.24, "onset_of_direct_absorption_at_10_per_μm_eV": 3.75, "direct_absorption_at_589_nm_per_μm": 0, "efficiency_of_an_ideal_solar_cell_0.5_μm_thick_by_direct_absorption_percent": 1.3}, "ground_state": {"method": "r²SCAN+rVV10", "program": "dft", "energy_above_hull_meV_per_atom": 64, "magnetic_order": "none"}, "notes_on_the_results": {"notes": ["Every transition is moved up by 0.83 eV, which makes the least direct gap 3.45 eV, as in HSE06. The band gap in HSE06 is 3.21 eV, and without phonons nothing is absorbed between the two.", "The transition across r²SCAN+rVV10's least direct gap, at a point near k = (−0.48, 0.37, 0.39), is weak: its Kane energy 2|p|²/m is 0.28 eV, as a mean over polarisations. The first transition at that point whose mean Kane energy is 1 eV or more lies 0.54 eV higher.", "The polarisations' onsets lie close together: their spread, from where one reaches 1 per μm to where all do, is 0.07 eV.", "Up to 10 eV, the mean ε₂, smoothed by 0.1 eV, has a peak of 6.4 at 5.0 eV.", "The remaining notes are on the crystal's structure and ground state.", "The crystal's relaxation moved far from the starting structure.", "Started from a learned potential's guess instead, DFT relaxes the crystal into another form, with space group P-1 and 27.05 Å³ per atom, which is 13 meV per atom lower, and which the energy above the hull doesn't count."]}, "run_times": {"this_property": ["HSE06 single point with band energies (8 atoms, 50 k-points, bands at 7 k-points): 23 s on 16 vCPUs (Intel Xeon).", "r²SCAN+rVV10 single point with independent-particle optics (8 atoms, 80 k-points, 40-point k-mesh for the optics, 67 bands, k·p interpolation between the k-points): 55 s on 4 vCPUs (Intel Xeon).", "r²SCAN+rVV10 single point with independent-particle optics (8 atoms, 80 k-points, 1 k-point for the optics, 18 empty bands): 32 s on 4 vCPUs (Intel Xeon).", "Together these used 12 vCPU-minutes."]}}